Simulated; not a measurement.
{"formula": "BaAl(BO3)F2", "space_group": "P-62c", "property": "point defect", "of": {"defect": "Be on B's site"}, "method": {"name": "HSE06 supercell at one k-point, with the atoms held where r²SCAN left them after a search in PBEsol, and corrected for its size", "program": "VASP 6.6.1, with our DFT code for the band gap and the permittivities, and pydefect 0.10.1 for the correction", "known_error": "Only two deep acceptors' levels were checked, which were 0.06 and 0.13 eV deeper than measured."}, "notes": ["Charges from +1 to −1 were calculated, in a supercell of 64 atoms whose images lie 9.8 Å apart. There, at one mean-value k-point, away from Γ, VASP relaxed ten defect structures with PBEsol, and then, with r²SCAN, the best at each charge that the defect held. A relaxation stops, often at its first step in the second functional, once it is predicted to gain under 4 meV more in the first or 8 meV in the second, and that gain is counted. One that runs out of steps may have up to 50 meV left. The size correction (after Kumagai and Oba) uses a static permittivity of 8.7 to 9.3 by axis.", "Each charge's spin was chosen at a k-point that splits degenerate levels, and in PBEsol unless another came close there, so a higher one may be the true one. Only the nearest neighbours are listed, so longer bonds may be left out.", "The remaining notes are on the crystal's structure and ground state.", "The gap in r²SCAN is typically 20 to 30% too narrow, by our tests."], "caution": "Some of these results are doubtful; see the notes after them.", "structure": {"cell": {"a": 4.887, "c": 9.373}, "sites": [["Ba", "2a", 0, 0, 0], ["Al", "2c", "1/3", "2/3", 0.25], ["B", "2d", "2/3", "1/3", 0.25], ["O", "6h", 0.3829, 0.0555, 0.25], ["F", "4f", "1/3", "2/3", 0.0538]], "relaxed_in": "r²SCAN", "starting_structure": "a measured one from the Crystallography Open Database"}, "values": {"host_band_gap_eV": 8.3, "stable_charges": null, "transition_levels": [{"charges": "+1/0", "above_valence_band_eV": null, "below_conduction_band_eV": null}, {"charges": "0/-1", "above_valence_band_eV": 1.43, "below_conduction_band_eV": 6.87}]}, "ground_state": {"method": "r²SCAN", "program": "our DFT code", "energy_above_hull_meV_per_atom": 0, "magnetic_order": "none"}, "notes_on_the_results": {"notes": ["VASP then ran HSE06 on three of the defect's structures and on the perfect cell, with the atoms held. Those are the states that were stable in r²SCAN or might become so, and the hybrid hasn't tested any other charge. The valence-band top is the perfect cell's highest level, moved by r²SCAN's step from its k-point to the true top, and the gap of 8.3 eV is HSE06's by our DFT code.", "The study in r²SCAN has these doubts. At a charge of +1, but for the move of the valence-band top to HSE06's, holes are bound hardly more deeply than in the perfect crystal, if at all, and may lie on the host. So that charge isn't counted. Whether a charge more positive than 0 is stable isn't known, since that turns on an energy that this method can't give. The hybrid ran only on its structures, so a level beside a charge of +1 isn't settled here either.", "As the Fermi level rises through the gap, the defect's charge seems to go from +1 to 0, then −1. (+1/0) isn't settled, and came out 1.33 eV above the valence-band top and 6.97 eV below the conduction-band bottom. (0/−1) lies 1.43 eV above the valence-band top and 6.87 eV below the conduction-band bottom.", "Counting from the valence-band top, the study from r²SCAN's energies, in the same gap, has (+1/0) at 1.35 eV; (0/−1) at 1.63 eV. Not all of that study's levels are settled.", "At a charge of −1, it has 3 O at 1.52 Å, where B had 3 O at 1.37 Å. At a charge of 0, with one unpaired electron and 68% of the atoms' spin on one O, it has 3 O at 1.49 to 1.55 Å, where B had 3 O at 1.37 Å. At a charge of +1, with two unpaired electrons and 88% of the atoms' spin on three O, it has 3 O at 1.55 to 1.61 Å and 1 F at 1.59 Å, where B had 3 O at 1.37 Å, and lies 0.7 Å off the site.", "At a charge of 0, HSE06 leaves a force of 0.9 eV/Å, net of any in the perfect cell, on an atom, so that state might gain up to some tenths of an eV by relaxing.", "HSE06 often makes so wide a gap too narrow, by a few tenths of an eV or, in the widest, by over 2 eV, so levels may lie further from one edge or both than is given, and one just inside the true gap may be missed.", "The remaining notes are on the crystal's structure and ground state.", "The crystal's relaxation began in space group P-6 with 16 atoms in the primitive cell, and ended within 0.03 Å of the higher symmetry of space group P-62c."]}, "run_times": {"this_property": ["Our DFT code, r²SCAN single point (16 atoms, 75 k-points): 14 s on 4 vCPUs (AMD EPYC).", "Our DFT code, HSE06 single point with band energies (16 atoms, 32 k-points, bands at 2 k-points): 30 s on 16 vCPUs (AMD EPYC).", "Our DFT code, r²SCAN single point with band energies (16 atoms, 108 k-points, bands at 4 k-points): 13 s on 4 vCPUs (AMD EPYC).", "Our DFT code, r²SCAN DFPT Γ-point phonons, permittivity and Born charges with their ground state (16 atoms, 75 k-points, further k-points of its own for the field's response): 26 s on 16 vCPUs (AMD EPYC).", "pydefect, finite-size charge corrections, 11 runs: 2 to 3 s each on 4 vCPUs (AMD EPYC), summing to 30 s.", "Its runs, timed or not, include those on the perfect crystal, and the semilocal search for the defect's structures."]}}